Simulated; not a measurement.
{"formula": "MnSb2N4H8S4", "space_group": "C2/c", "property": "altermagnetism and spin splitting", "method": {"name": "r²SCAN+rVV10", "program": "dft", "known_error": "Its classing of a given order agreed with a second analysis for all 137 antiferromagnets in our tests, and r²SCAN overstated the largest splitting by 40% in the one metal that we set against photoemission (Yang et al., arXiv:2405.12575)."}, "notes": ["These values belong to the calculated collinear order, which may well not be the real one, and another order would have others.", "The remaining notes are on the crystal's structure and ground state.", "Without a U, the gap in r²SCAN+rVV10 of a compound with moments on an open d shell can be several times too narrow.", "r²SCAN+rVV10 can choose the wrong magnetic order, or give one to a crystal that really has none."], "caution": "Some of these results are doubtful; see the notes after them.", "values": {"is_altermagnet": true, "largest_spin_moment_within_a_sphere_μB": 4.22, "wave_type": "d", "mean_splitting_in_the_top_1_eV_of_filled_states_eV": 0.015, "mean_splitting_in_the_bottom_1_eV_of_empty_states_eV": 0.024, "largest_splitting_in_those_filled_states_eV": 0.089, "is_clearly_below_other_sorts_of_order": false, "best_other_order_less_best_altermagnet_meV_per_magnetic_atom": -0.1}, "structure": {"cell": {"a": 19.521, "b": 4.354, "c": 11.715, "beta": 92.6}, "sites": [["Mn", "4a", 0, 0, 0], ["Sb", "8f", 0.1973, 0.1344, 0.1397], ["N", "8f", 0.0352, 0.3629, 0.3789], ["N", "8f", 0.0682, 0.3669, 0.9269], ["H", "8f", -0.009, 0.4367, 0.3377], ["H", "8f", 0.0658, 0.2674, 0.3195], ["H", "8f", 0.0975, 0.2732, 0.8653], ["H", "8f", 0.1008, 0.4482, 0.9906], ["S", "8f", 0.0947, 0.1707, 0.6538], ["S", "8f", 0.2055, 0.2512, 0.3458]], "relaxed_in": "r²SCAN+rVV10", "starting_structure": "a measured one from the Crystallography Open Database"}, "ground_state": {"method": "r²SCAN+rVV10", "program": "dft", "energy_above_hull_meV_per_atom": 109, "magnetic_order": "antiferromagnetic"}, "notes_on_the_results": {"notes": ["In the calculated order, spins are parallel out to 4.35 Å, and opposed in all of the Mn–Mn pairs at 5.86 Å and in all at 7.30 Å. The real crystal's pattern can be another.", "It is an altermagnet, of d-wave type. No translation or inversion takes one spin's atoms to the other's, but a twofold rotation does. So the two spins' bands are split, with a sign that changes across two surfaces through Γ. Of the orders that were searched, the best that isn't an altermagnet lies within 0.5 meV per Mn of it, which is too close to rank. That compares the best order of each sort on the structure and k-points of the search's rougher runs, and so leaves out what each gains by relaxing. An order that alternates from cell to cell is no altermagnet. For each of the 5 distinct ways to double the cell, the one that is most like this order was also run, with no atom moved from this order's own relaxed structure. The lowest of those, which alternates across the (110) planes, lies within 0.5 meV per Mn of it, which is too close to rank. The energy that is given for the best other order counts the lowest of the doubled cells too.", "The splittings leave out spin–orbit coupling, and are between each band and the same band of the other spin at its k-point. A mean splitting is over a mesh of 251 k-points that is skewed to keep off the planes where symmetry allows no splitting. The largest splitting found in the top 1 eV of the filled states is 0.089 eV, between −0.18 and −0.09 eV from the valence top, at the zone-boundary point k = (0.5, 0.5, −0.5). Bands are paired in order of energy, which understates a splitting where they cross. Here k is in the reciprocal axes of the conventional cell."]}, "run_times": {"this_property": ["r²SCAN+rVV10 single point with band energies (38 atoms, 80 k-points, bands at 125 k-points, spin-polarised): 63 s on 16 vCPUs (AMD EPYC).", "r²SCAN+rVV10 single point, 6 runs (spin-polarised): from 29 s to 59 s (both of those: 76 atoms, 40 k-points) on 16 vCPUs (AMD EPYC), summing to 4.4 min.", "Together these used 87 vCPU-minutes."]}}